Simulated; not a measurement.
{"formula": "K4SiO4", "space_group": "P2_1/c", "property": "Seebeck coefficient against doping and temperature", "of": {"carriers": "electrons"}, "method": {"name": "Boltzmann equation at a constant relaxation time, on r²SCAN's bands with spin–orbit coupling", "program": "The DFT code and BoltzTraP2 26.3.1", "known_error": "In our only tests with gaps over 1 eV in r²SCAN, on three oxides and TiCoSb, whose gaps reach 2.2 eV, it fell short of all 14 measured coefficients, typically by a third. Our checks add no k-points between the lines that a note describes, so a value can occasionally be off by several times what they show, above all where many bands cross near an edge, as in a supercell."}, "notes": ["Each mass is that of one parabolic band with as many electrons and the same conductivity or Seebeck coefficient.", "The values without an axis are for grains of all orientations side by side. In so low a symmetry the axes are the conductivity's principal ones, which are found anew at each doping and temperature.", "While one sign of carrier conducts, the coefficient depends on how the relaxation time changes with energy, and not on its length. The second set of values has scattering in proportion to the density of states, which in doped crystals missed measurements by more, nearly always falling short, and sometimes had the wrong sign.", "The highest power factor is sought among the dopings of 10¹⁷ to 10²¹ per cm³ that give the coefficient the carriers' own sign, and leave the Fermi level within 0.5 eV of the gap.", "Doping only moves the Fermi level in the static crystal's bands, which is crude at 10²¹ per cm³. Phonon drag and polarons are left out, and whether the crystal can be so doped or so heated isn't calculated.", "The remaining notes are on the crystal's structure and ground state.", "The gap in r²SCAN is typically 20 to 30% too narrow, by our tests."], "caution": "Some of these results are doubtful; see the notes after them.", "structure": {"cell": {"a": 10.34, "b": 6.404, "c": 10.288, "beta": 112.56}, "sites": [["K", "4e", 0.065, 0.0894, 0.2008], ["K", "4e", 0.1582, 0.6112, 0.0801], ["K", "4e", 0.3699, 0.6701, 0.8894], ["K", "4e", 0.4251, 0.1885, 0.7947], ["Si", "4e", 0.2406, 0.131, 0.9885], ["O", "4e", 0.0887, 0.2325, 0.9709], ["O", "4e", 0.219, 0.4995, 0.3434], ["O", "4e", 0.3028, 0.5244, 0.6281], ["O", "4e", 0.3538, 0.1755, 0.5104]], "relaxed_in": "r²SCAN", "starting_structure": "a measured one from the Crystallography Open Database"}, "values": {"net_doping_per_cm3": [1e+18, 1e+19, 1e+20, 1e+21], "seebeck_coefficient_microvolt_per_K": {"300 K": [-403, -212, -69, null], "600 K": [-494, -298, -125, null], "900 K": [-547, -350, -166, null]}, "seebeck_coefficient_with_scattering_by_density_of_states_microvolt_per_K": {"300 K": [-358, -171, -44, null], "600 K": [-446, -252, -88, null], "900 K": [-498, -302, -123, null]}, "seebeck_coefficient_by_axis_microvolt_per_K": {"best conducting": {"300 K": [-403, -212, -69, null], "600 K": [-494, -298, -124, null], "900 K": [-546, -350, -165, null]}, "second": {"300 K": [-404, -213, -69, null], "600 K": [-495, -299, -125, null], "900 K": [-548, -351, -167, null]}, "third": {"300 K": [-403, -212, -69, null], "600 K": [-494, -298, -125, null], "900 K": [-547, -350, -166, null]}}, "conductivity_over_relaxation_time_1e18_per_ohm_m_s": {"300 K": [0.056, 0.55, 5.3, null], "600 K": [0.054, 0.54, 5.2, null], "900 K": [0.052, 0.52, 5.1, null]}, "conductivity_over_relaxation_time_by_axis_1e18_per_ohm_m_s": {"best conducting": {"300 K": [0.057, 0.57, 5.4, null], "600 K": [0.055, 0.55, 5.3, null], "900 K": [0.053, 0.53, 5.2, null]}, "second": {"300 K": [0.056, 0.56, 5.4, null], "600 K": [0.055, 0.54, 5.3, null], "900 K": [0.053, 0.53, 5.2, null]}, "third": {"300 K": [0.054, 0.54, 5.1, null], "600 K": [0.052, 0.52, 5.0, null], "900 K": [0.051, 0.51, 4.9, null]}}, "fermi_level_above_the_conduction_band_bottom_eV": {"300 K": [-0.06, 0.01, 0.15, null], "600 K": [-0.17, -0.04, 0.13, null], "900 K": [-0.3, -0.12, 0.11, null]}, "conductivity_mass_in_electron_masses": {"300 K": [0.51, 0.51, 0.53, null], "600 K": [0.52, 0.52, 0.54, null], "900 K": [0.54, 0.54, 0.55, null]}, "seebeck_mass_in_electron_masses": {"300 K": [0.5, 0.5, 0.51, null], "600 K": [0.5, 0.5, 0.51, null], "900 K": [0.51, 0.51, 0.51, null]}, "highest_power_factor_over_relaxation_time_1e10_W_per_m_K2_s": {"300 K": 2.9, "600 K": 8.1, "900 K": 14}, "doping_at_that_power_factor_per_cm3": {"300 K": 3e+19, "600 K": 9e+19, "900 K": 1e+20}, "seebeck_coefficient_at_that_power_factor_microvolt_per_K": {"300 K": -132, "600 K": -132, "900 K": -142}, "gap_of_these_bands_eV": 3.67}, "ground_state": {"method": "r²SCAN", "program": "dft", "energy_above_hull_meV_per_atom": 0, "magnetic_order": "none"}, "notes_on_the_results": {"notes": ["The bands have a gap of 3.67 eV, against a gap of 3.67 eV without spin–orbit coupling.", "Within 0.3 eV of their bottom, the conduction bands have minima at Γ (one valley).", "The sums count the calculated bands' states within 1.2 eV of the band edges, with BoltzTraP2's limit on the Fermi function's argument (fd._FD_XMAX) set to 60. For the second set, our script finds the mean squared velocity at each energy in bins of 0.005 meV, on up to eight randomly shifted k-meshes.", "BoltzTraP2 interpolated the bands from 237 k-points that symmetry leaves distinct, and misses further points near the edges by about 1 meV. The crystal's lattice planes lie up to 9.5 Å apart, so each k-point near a band edge was put on a line of 16 across the zone, at right angles to those planes. As a check, the sums were repeated with lines of half as many, and with a Fourier series that is smoother from one line to the next, each time with other random shifts. That changes the given tables of Seebeck coefficients and conductivities by 1% or less, with a coefficient's size taken as at least 86 μV/K and at most 500.", "A null Seebeck coefficient at one doping is where the Fermi level would lie over 0.5 eV beyond the gap, which wasn't calculated."]}, "run_times": {"this_property": ["r²SCAN+SOC single point with band energies, 3 runs (36 atoms, 18 k-points): from 22 s (bands at 5 k-points) to 2.8 min (bands at 70 k-points) on 16 vCPUs (Intel Xeon), summing to 4.0 min.", "r²SCAN+SOC single point with band energies, 2 runs (36 atoms, 18 k-points, bands at 91 k-points): 3.0 to 4.5 min each on 16 vCPUs (Intel Xeon).", "BoltzTraP2, band interpolation and Boltzmann transport, 3 runs (36 atoms, 24 bands): from 22 s to 26 s (both of those: 237 irreducible k-points) on 4 vCPUs (Intel Xeon), summing to 72 s.", "BoltzTraP2, band interpolation and search for valleys (36 atoms, 24 bands, 61 irreducible k-points): 2 s on 4 vCPUs (Intel Xeon).", "Together these used 3.1 vCPU-hours."]}}